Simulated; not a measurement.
{"material": "Pt₂Si on InP(001)", "family": "semiconductors under one contact", "design": {"semiconductor": "InP", "face": "(001)", "contact": "Pt2Si"}, "name": "Pt₂Si on InP(001)", "semiconductor": "InP", "semiconductor_face": "(001)", "contact": "Pt2Si", "contact_structure": "ThH₂ type", "contact_space_group": "I4/mmm", "spin": "none, so any magnetic order is left out", "terminating_element": null, "segregated_element": null, "method": "Periodic cells of alternating semiconductor and contact, each with two interfaces and its own orientation of the contact, which takes the strain. The learned potential PET-MAD chose each cell's endings and arrangement. Our DFT code then relaxed all but the semiconductor's middle in r²SCAN (PAW, 480 eV). A barrier joins r²SCAN's Fermi level to the bulk's HSE06 band edges through the electrostatic potential in that middle, with spin–orbit coupling in the valence edge. It and the interface energy are means of the cell's two interfaces. The interface energy is against the bulk semiconductor and the strained contact, whose strain energy is the learned potential's, at the chemical potentials given, which are in the middle of any range that is left free, and against the pure element for any added atoms. That with no reservoir has each cell at the potentials that favour it least, of those that the two crystals allow. A relaxation has settled once its forces are under 0.12 eV/Å and the next step promises under 0.03 eV, or once they are under 0.35 eV/Å and two steps have gained under 0.03 eV.", "check_against_measurements": {"summary": "The calculated electron barriers were compared with 84 published values, for cleanly laid metals and a few silicides on 16 semiconductors, and their difference between two semiconductors under one contact was 0.42 eV off (root mean square), or 0.38 eV without two partly finished cases. Diamond, SiC, GaN and ZnO were then set aside, as their barriers had been 0.6 to 1.2 eV off in separate checks of changing the contact, and on the other eleven it was 0.30 eV off, against 0.58 eV for predicting none, with barriers that were 0.16 eV too low on average, and nearly 0.4 eV on ZnS, ZnTe and CdTe. The difference between two contacts on one III–V crystal was worse than predicting none, and so was that between two nitrides or other such compounds on Si or Ge. On Ge, counting a later comparison, six of the seven contacts that were calculated under 0.35 eV measure 0.49 to 0.60. The ordered alloys, InAs, GaSb, AlSb, AlP, BP, BAs, BeTe, CdSe, the polar faces of CdS, compound contacts on any of these but Si and Ge, hole barriers, interface energies and the effect of changing the face are unchecked.", "properties": {"electron barrier": {"bar": "missed, with an error in a change of 0.42 eV, against a bar of 0.40 and 1.50 for predicting no change, once two partly finished cases are counted", "least_change_taken_as_resolved": "0.45 eV"}}, "failed": {"a barrier's change between two contacts on one III–V crystal": "an error in a change of 0.22 eV, against a bar of 0.40 and 0.17 for predicting no change", "a barrier's change between two nitrides or other such compounds on Si or Ge": "an error in a change of 0.36 eV, against a bar of 0.40 and 0.26 for predicting no change"}}, "notes": ["every interface is clean and at 0 K; the search lets the outer 3 to 4 Å of each crystal mix, which for a reactive metal can take up most or all of the contact, as that may be only 11 Å thick", "the search is short and can miss the lowest arrangement, and the barriers have no image lowering or band bending", "the k-mesh is shifted to leave out the zone's centre, so states at a band's very edge aren't sampled; a negative barrier means that the Fermi level lies in the band, and its size is rough", "VASP supplied the band edges' small steps from the k-mesh to the true extrema, and the spin–orbit shift"], "caution": "Some of these results are doubtful; see the notes after them.", "electron_barrier_eV": 0.45, "hole_barrier_eV": 0.88, "hse06_band_gap_eV": 1.34, "interface_energy_J_per_m2": 0.84, "interface_energy_with_no_reservoir_J_per_m2": 1.22, "values_are": "means over the cells", "cells_without_a_result": 0, "barrier_standard_error_eV": 0.09, "barrier_standard_error_is": "from the difference between a cell's two interfaces", "chemical_potentials_against_the_elements_eV": {"In": -0.38, "P": -0.38, "Pt": -0.58, "Si": -1.16}, "cells": [{"contact_face": "(100)", "contact_strains_percent": [-0.2, -1.0], "area_angstrom2": 69.7, "formula": "In42P36Pt43Si21", "electron_barrier_eV": 0.33, "hole_barrier_eV": 1.01, "interface_energy_J_per_m2": 0.93, "rough_electron_barriers_at_the_semiconductors_upper_and_lower_faces_from_the_field_in_its_middle_eV": [0.38, 0.27], "k_mesh": [4, 2, 1], "largest_force_eV_per_angstrom": 0.079, "relaxation_settled": true, "thickest_mixed_layer_angstrom": 0.7, "contact_atoms": 64, "contact_atoms_over_3.6_angstrom_from_the_semiconductors": 45, "structure_from_the_learned_potential": {"lattice_angstrom": [[4.174, 4.174, 0.0], [-8.349, 8.349, 0.0], [-0.727, 0.842, 43.141]], "species": ["Pt", "Pt", "Pt", "Pt", "Pt", "Si", "Pt", "Si", "Si", "Si", "Si", "Pt", "Pt", "Si", "Pt", "Pt", "Pt", "Pt", "In", "In", "In", "Pt", "In", "In", "P", "P", "P", "P", "In", "In", "In", "In", "P", "P", "P", "P", "In", "In", "In", "In", "P", "P", "P", "P", "In", "In", "In", "In", "P", "P", "P", "P", "In", "In", "In", "In", "P", "P", "P", "P", "In", "In", "In", "In", "P", "P", "P", "P", "In", "In", "In", "In", "P", "P", "P", "P", "In", "In", "In", "In", "P", "P", "P", "P", "In", "In", "In", "In", "P", "P", "P", "P", "In", "In", "In", "In", "In", "Pt", "Pt", "Pt", "Pt", "Pt", "Pt", "Si", "Si", "Si", "Si", "Si", "Pt", "Pt", "Si", "Pt", "Pt", "Pt", "Pt", "Si", "Si", "Si", "Pt", "Pt", "Pt", "Pt", "Pt", "Pt", "Si", "Si", "Si", "Pt", "Pt", "Pt", "Pt", "Pt", "Pt", "Si", "Si", "Si", "Pt", "Pt", "Pt", "Pt", "Pt", "Pt"], "cartesian_positions_angstrom": [[-1.702, 7.816, -17.651], [-3.735, 5.741, -17.635], [-6.594, 8.551, -17.567], [-1.014, 2.988, -17.563], [1.062, 5.052, -17.552], [-4.142, 8.224, -17.536], [-4.509, 10.675, -17.503], [1.426, 2.634, -17.434], [-1.351, 5.396, -17.46], [-0.619, 8.854, -15.766], [2.122, 6.087, -15.661], [-5.131, 7.041, -15.654], [-3.056, 9.211, -15.563], [-3.434, 11.663, -15.522], [0.369, 1.574, -15.464], [-0.328, 6.478, -15.439], [-2.325, 4.289, -15.295], [2.409, 3.71, -15.279], [-2.814, 6.888, -14.169], [-5.488, 9.381, -14.058], [0.053, 4.054, -13.77], [-6.601, 6.912, -13.387], [-3.734, 3.786, -13.029], [3.712, 4.378, -12.977], [-4.107, 6.124, -12.023], [-4.27, 10.354, -11.945], [-0.144, 2.323, -11.724], [0.099, 5.891, -11.717], [-6.256, 6.282, -10.481], [-2.083, 6.196, -10.38], [2.009, 2.168, -10.338], [2.054, 6.267, -10.13], [-2.076, 8.357, -8.982], [-6.257, 8.346, -8.961], [-2.123, 4.217, -8.762], [2.116, 4.146, -8.748], [4.242, 4.136, -7.361], [-0.011, 4.176, -7.324], [-0.068, 8.381, -7.37], [-4.16, 8.349, -7.465], [0.007, 2.059, -5.902], [-0.007, 6.288, -5.9], [-4.183, 6.299, -5.921], [-4.163, 10.393, -5.918], [-2.087, 10.436, -4.428], [-6.262, 10.436, -4.428], [2.087, 6.262, -4.428], [-2.087, 6.262, -4.428], [-6.262, 8.349, -2.952], [2.087, 4.174, -2.952], [-2.087, 4.174, -2.952], [-2.087, 8.349, -2.952], [0.0, 8.349, -1.476], [-4.174, 8.349, -1.476], [4.174, 4.174, -1.476], [0.0, 4.174, -1.476], [-4.174, 6.262, 0.0], [-4.174, 10.436, 0.0], [0.0, 2.087, 0.0], [0.0, 6.262, 0.0], [2.087, 6.262, 1.476], [-2.087, 6.262, 1.476], [-2.087, 10.436, 1.476], [2.087, 2.087, 1.476], [-2.087, 4.174, 2.952], [-2.087, 8.349, 2.952], [-6.262, 8.349, 2.952], [2.087, 4.174, 2.952], [4.174, 4.174, 4.428], [0.0, 4.174, 4.428], [0.0, 8.349, 4.428], [-4.174, 8.349, 4.428], [-0.033, 2.095, 5.896], [-0.044, 6.27, 5.918], [-4.129, 6.253, 5.919], [-4.141, 10.427, 5.896], [-2.045, 10.376, 7.368], [2.086, 2.089, 7.308], [2.044, 6.327, 7.368], [-2.087, 6.264, 7.476], [2.06, 4.194, 8.744], [-6.235, 8.331, 8.746], [-2.061, 8.363, 8.977], [-2.11, 4.164, 8.976], [4.172, 4.177, 10.139], [-4.246, 8.408, 10.326], [0.074, 4.119, 10.329], [-4.173, 4.176, 10.54], [-4.47, 10.553, 11.722], [0.297, 1.973, 11.723], [-4.263, 6.412, 11.926], [0.086, 6.115, 11.93], [2.38, 5.875, 13.029], [-6.557, 6.651, 13.031], [-6.258, 10.438, 13.773], [-3.379, 7.503, 14.152], [-0.79, 5.017, 14.154], [1.812, 4.463, 15.3], [-5.981, 8.069, 15.299], [-3.762, 10.051, 15.426], [-0.405, 2.479, 15.426], [-1.031, 7.338, 15.636], [-3.144, 5.19, 15.638], [-8.346, 8.35, 15.666], [1.377, 6.953, 15.743], [-5.548, 5.577, 15.749], [-4.886, 9.055, 17.452], [0.716, 3.475, 17.45], [-5.214, 11.467, 17.563], [1.044, 1.059, 17.564], [-2.084, 6.264, 17.582], [0.37, 5.869, 17.625], [-4.54, 6.659, 17.631], [-1.707, 3.82, 17.664], [-2.464, 8.706, 17.67], [-2.76, 2.76, 19.606], [-5.582, 5.588, 19.609], [-8.349, 8.353, 19.579], [-1.033, 7.298, 19.611], [-3.858, 10.099, 19.596], [1.745, 4.488, 19.581], [-0.315, 2.429, 19.592], [-3.134, 5.22, 19.608], [-5.92, 8.036, 19.586], [0.706, 3.47, 21.592], [-2.077, 6.254, 21.586], [-4.884, 9.062, 21.587], [-1.73, 3.811, 21.587], [-4.527, 6.619, 21.582], [-7.318, 9.388, 21.594], [-5.218, 11.498, 21.598], [0.37, 5.898, 21.589], [-2.443, 8.7, 21.588], [-8.364, 8.362, 23.603], [-2.774, 2.773, 23.584], [-5.553, 5.558, 23.55], [1.725, 4.505, 23.613], [-1.032, 7.276, 23.566], [-3.846, 10.103, 23.586], [-5.916, 8.011, 23.575], [-0.34, 2.449, 23.598], [-3.106, 5.209, 23.562]]}, "structure_relaxed_in_r2scan": {"lattice_angstrom": [[4.174, 4.174, 0.0], [-8.349, 8.349, 0.0], [-0.732, 0.862, 43.145]], "species": ["Pt", "Pt", "Pt", "Pt", "Pt", "Si", "Pt", "Si", "Si", "Si", "Si", "Pt", "Pt", "Si", "Pt", "Pt", "Pt", "Pt", "In", "In", "In", "Pt", "In", "In", "P", "P", "P", "P", "In", "In", "In", "In", "P", "P", "P", "P", "In", "In", "In", "In", "P", "P", "P", "P", "In", "In", "In", "In", "P", "P", "P", "P", "In", "In", "In", "In", "P", "P", "P", "P", "In", "In", "In", "In", "P", "P", "P", "P", "In", "In", "In", "In", "P", "P", "P", "P", "In", "In", "In", "In", "P", "P", "P", "P", "In", "In", "In", "In", "P", "P", "P", "P", "In", "In", "In", "In", "In", "Pt", "Pt", "Pt", "Pt", "Pt", "Pt", "Si", "Si", "Si", "Si", "Si", "Pt", "Pt", "Si", "Pt", "Pt", "Pt", "Pt", "Si", "Si", "Si", "Pt", "Pt", "Pt", "Pt", "Pt", "Pt", "Si", "Si", "Si", "Pt", "Pt", "Pt", "Pt", "Pt", "Pt", "Si", "Si", "Si", "Pt", "Pt", "Pt", "Pt", "Pt", "Pt"], "cartesian_positions_angstrom": [[-1.7, 7.788, -17.669], [-3.729, 5.716, -17.623], [-6.595, 8.536, -17.572], [-1.015, 2.988, -17.59], [1.077, 5.034, -17.572], [-4.146, 8.211, -17.545], [-4.52, 10.669, -17.527], [1.423, 2.611, -17.461], [-1.332, 5.389, -17.478], [-0.691, 8.837, -15.77], [2.132, 6.098, -15.684], [-5.116, 7.026, -15.645], [-3.118, 9.212, -15.578], [-3.424, 11.665, -15.56], [0.357, 1.577, -15.483], [-0.302, 6.451, -15.462], [-2.385, 4.328, -15.39], [2.412, 3.699, -15.343], [-2.802, 6.921, -14.142], [-5.507, 9.396, -14.035], [0.03, 4.046, -13.785], [-6.637, 6.96, -13.412], [-3.748, 3.786, -13.056], [3.699, 4.406, -13.012], [-4.044, 6.097, -11.976], [-4.292, 10.396, -11.925], [-0.139, 2.333, -11.72], [0.108, 5.893, -11.719], [-6.243, 6.279, -10.504], [-2.046, 6.185, -10.341], [2.007, 2.17, -10.32], [2.059, 6.27, -10.131], [-2.065, 8.365, -8.967], [-6.259, 8.338, -8.954], [-2.109, 4.203, -8.736], [2.115, 4.156, -8.735], [4.243, 4.134, -7.361], [0.0, 4.17, -7.312], [-0.059, 8.378, -7.362], [-4.158, 8.349, -7.469], [0.009, 2.057, -5.89], [-0.008, 6.284, -5.888], [-4.183, 6.301, -5.916], [-4.163, 10.394, -5.913], [-2.087, 10.436, -4.428], [-6.262, 10.436, -4.428], [2.087, 6.262, -4.428], [-2.087, 6.262, -4.428], [-6.262, 8.349, -2.952], [2.087, 4.174, -2.952], [-2.087, 4.174, -2.952], [-2.087, 8.349, -2.952], [0.0, 8.349, -1.476], [-4.174, 8.349, -1.476], [4.174, 4.174, -1.476], [0.0, 4.174, -1.476], [-4.174, 6.262, 0.0], [-4.174, 10.436, 0.0], [0.0, 2.087, 0.0], [0.0, 6.262, 0.0], [2.087, 6.262, 1.476], [-2.087, 6.262, 1.476], [-2.087, 10.436, 1.476], [2.087, 2.087, 1.476], [-2.087, 4.174, 2.952], [-2.087, 8.349, 2.952], [-6.262, 8.349, 2.952], [2.087, 4.174, 2.952], [4.174, 4.174, 4.428], [0.0, 4.174, 4.428], [0.0, 8.349, 4.428], [-4.174, 8.349, 4.428], [-0.031, 2.097, 5.89], [-0.042, 6.27, 5.917], [-4.131, 6.254, 5.917], [-4.142, 10.427, 5.89], [-2.047, 10.376, 7.371], [2.088, 2.087, 7.306], [2.048, 6.322, 7.371], [-2.087, 6.262, 7.481], [2.07, 4.189, 8.74], [-6.242, 8.335, 8.74], [-2.062, 8.363, 8.971], [-2.109, 4.16, 8.972], [4.176, 4.174, 10.145], [-4.251, 8.414, 10.325], [0.08, 4.108, 10.326], [-4.174, 4.175, 10.55], [-4.47, 10.559, 11.735], [0.3, 1.963, 11.737], [-4.273, 6.415, 11.92], [0.1, 6.108, 11.92], [2.381, 5.881, 13.059], [-6.554, 6.642, 13.06], [-6.258, 10.43, 13.793], [-3.361, 7.515, 14.147], [-0.804, 5.005, 14.149], [1.782, 4.494, 15.393], [-5.94, 8.022, 15.399], [-3.784, 10.085, 15.453], [-0.384, 2.443, 15.454], [-1.018, 7.316, 15.632], [-3.153, 5.203, 15.633], [-8.343, 8.351, 15.686], [1.382, 6.985, 15.746], [-5.552, 5.534, 15.744], [-4.877, 9.066, 17.465], [0.714, 3.457, 17.464], [-5.217, 11.473, 17.572], [1.053, 1.048, 17.575], [-2.085, 6.263, 17.557], [0.378, 5.857, 17.61], [-4.552, 6.667, 17.613], [-1.696, 3.818, 17.653], [-2.469, 8.706, 17.656], [-2.761, 2.76, 19.602], [-5.583, 5.587, 19.611], [-8.347, 8.35, 19.612], [-1.028, 7.292, 19.581], [-3.856, 10.1, 19.593], [1.754, 4.492, 19.572], [-0.312, 2.422, 19.59], [-3.143, 5.231, 19.573], [-5.924, 8.034, 19.588], [0.705, 3.471, 21.585], [-2.079, 6.255, 21.563], [-4.88, 9.059, 21.59], [-1.733, 3.824, 21.563], [-4.524, 6.623, 21.574], [-7.307, 9.391, 21.612], [-5.222, 11.491, 21.596], [0.368, 5.893, 21.568], [-2.439, 8.696, 21.578], [-8.366, 8.362, 23.601], [-2.778, 2.775, 23.556], [-5.551, 5.555, 23.539], [1.726, 4.518, 23.595], [-1.028, 7.269, 23.549], [-3.844, 10.108, 23.586], [-5.907, 7.999, 23.59], [-0.348, 2.456, 23.588], [-3.113, 5.215, 23.552]]}}, {"contact_face": "(112)", "contact_strains_percent": [5.9, -3.5], "area_angstrom2": 69.7, "formula": "In42P36Pt44Si21", "electron_barrier_eV": 0.28, "hole_barrier_eV": 1.05, "interface_energy_J_per_m2": 0.77, "k_mesh": [4, 2, 1], "largest_force_eV_per_angstrom": 0.086, "relaxation_settled": true, "thickest_mixed_layer_angstrom": 0.7, "contact_atoms": 65, "contact_atoms_over_3.6_angstrom_from_the_semiconductors": 45, "structure_from_the_learned_potential": {"lattice_angstrom": [[4.174, 4.174, 0.0], [-8.349, 8.349, 0.0], [1.97, 1.968, 43.099]], "species": ["Si", "Pt", "Pt", "Si", "Si", "Pt", "Pt", "Pt", "Pt", "Si", "Pt", "Si", "Pt", "Si", "Pt", "Pt", "Pt", "Pt", "In", "In", "In", "Pt", "In", "In", "P", "P", "P", "P", "In", "In", "In", "In", "P", "P", "P", "P", "In", "In", "In", "In", "P", "P", "P", "P", "In", "In", "In", "In", "P", "P", "P", "P", "In", "In", "In", "In", "P", "P", "P", "P", "In", "In", "In", "In", "P", "P", "P", "P", "In", "In", "In", "In", "P", "P", "P", "P", "In", "In", "In", "In", "P", "P", "P", "P", "In", "In", "In", "In", "P", "P", "P", "P", "In", "In", "Pt", "In", "In", "In", "Pt", "Pt", "Pt", "Pt", "Si", "Pt", "Si", "Pt", "Si", "Pt", "Pt", "Pt", "Pt", "Si", "Si", "Pt", "Pt", "Si", "Si", "Si", "Si", "Pt", "Pt", "Pt", "Pt", "Pt", "Pt", "Si", "Si", "Si", "Pt", "Pt", "Pt", "Pt", "Pt", "Pt", "Si", "Si", "Si", "Pt", "Pt", "Pt", "Pt", "Pt", "Pt"], "cartesian_positions_angstrom": [[-4.212, 8.478, -17.531], [-6.652, 8.885, -17.645], [-4.62, 10.956, -17.63], [-1.434, 5.724, -17.425], [1.345, 2.962, -17.451], [-1.763, 8.152, -17.559], [1.003, 5.366, -17.55], [-1.071, 3.301, -17.543], [-3.85, 6.024, -17.496], [-7.737, 7.851, -15.764], [-3.229, 9.661, -15.644], [-2.132, 2.268, -15.65], [-5.299, 7.489, -15.558], [-4.931, 5.048, -15.502], [-0.377, 6.79, -15.457], [0.318, 1.881, -15.436], [2.323, 4.065, -15.292], [-2.417, 4.648, -15.27], [-5.559, 9.808, -14.166], [-2.875, 7.315, -14.058], [-0.064, 4.292, -13.768], [-1.794, 9.802, -13.355], [3.726, 4.55, -13.02], [-3.75, 3.971, -12.975], [-4.226, 10.556, -12.04], [-4.082, 6.344, -11.943], [0.134, 6.021, -11.723], [-0.099, 2.451, -11.715], [-2.089, 10.408, -10.471], [-6.258, 10.491, -10.388], [-2.015, 6.179, -10.333], [-2.061, 2.078, -10.135], [-6.27, 8.337, -8.982], [-2.094, 8.348, -8.953], [2.127, 4.125, -8.768], [-2.116, 4.193, -8.746], [4.241, 4.149, -7.37], [0.012, 4.171, -7.326], [-0.067, 8.378, -7.359], [-4.191, 8.347, -7.46], [0.01, 2.062, -5.897], [-0.006, 6.28, -5.899], [-4.186, 6.297, -5.92], [-4.164, 10.4, -5.924], [-2.087, 10.436, -4.428], [-6.262, 10.436, -4.428], [2.087, 6.262, -4.428], [-2.087, 6.262, -4.428], [-6.262, 8.349, -2.952], [2.087, 4.174, -2.952], [-2.087, 4.174, -2.952], [-2.087, 8.349, -2.952], [0.0, 8.349, -1.476], [-4.174, 8.349, -1.476], [4.174, 4.174, -1.476], [0.0, 4.174, -1.476], [-4.174, 6.262, 0.0], [-4.174, 10.436, 0.0], [0.0, 2.087, 0.0], [0.0, 6.262, 0.0], [2.087, 6.262, 1.476], [-2.087, 6.262, 1.476], [-2.087, 10.436, 1.476], [2.087, 2.087, 1.476], [-2.087, 4.174, 2.952], [-2.087, 8.349, 2.952], [-6.262, 8.349, 2.952], [2.087, 4.174, 2.952], [4.174, 4.174, 4.428], [0.0, 4.174, 4.428], [0.0, 8.349, 4.428], [-4.174, 8.349, 4.428], [0.023, 2.078, 5.897], [-0.021, 6.268, 5.898], [-4.213, 6.273, 5.92], [-4.14, 10.426, 5.924], [-2.087, 10.454, 7.461], [2.111, 2.022, 7.37], [2.088, 6.253, 7.325], [-2.118, 6.331, 7.358], [-2.111, 4.205, 8.746], [2.131, 4.137, 8.765], [-2.09, 8.357, 8.955], [-6.252, 8.359, 8.983], [0.005, 4.149, 10.133], [0.079, 8.28, 10.334], [-4.235, 12.521, 10.382], [-4.148, 8.351, 10.476], [-0.368, 2.185, 11.708], [0.234, 6.128, 11.722], [-4.266, 6.17, 11.944], [-4.308, 10.493, 12.032], [-1.89, 5.826, 12.974], [1.699, 2.534, 13.025], [-3.534, 8.036, 13.379], [1.971, 6.327, 13.766], [-1.056, 9.13, 14.061], [-3.546, 11.809, 14.166], [-2.551, 4.506, 15.272], [2.196, 3.946, 15.29], [0.215, 1.77, 15.434], [-0.518, 6.642, 15.463], [-2.952, 7.012, 15.52], [-5.399, 7.391, 15.564], [-0.178, 4.22, 15.669], [-3.398, 9.49, 15.658], [-5.76, 9.83, 15.775], [-3.937, 5.936, 17.509], [-1.212, 3.156, 17.555], [0.9, 5.26, 17.566], [-1.886, 8.024, 17.573], [3.306, 4.918, 17.456], [0.544, 7.698, 17.434], [-4.694, 10.883, 17.644], [-6.796, 8.737, 17.655], [-2.213, 10.476, 17.54], [-0.161, 4.221, 19.556], [-2.918, 6.977, 19.543], [-5.725, 9.79, 19.592], [-2.601, 4.543, 19.532], [-5.352, 7.321, 19.564], [0.169, 1.786, 19.573], [-0.482, 6.654, 19.549], [-3.268, 9.421, 19.576], [2.273, 3.889, 19.58], [3.309, 4.924, 21.554], [0.542, 7.692, 21.556], [-2.223, 10.456, 21.556], [0.868, 5.264, 21.561], [-1.886, 8.013, 21.562], [-4.669, 10.823, 21.559], [-1.206, 3.189, 21.552], [-3.956, 5.943, 21.551], [-6.766, 8.725, 21.552], [-5.734, 9.786, 23.516], [-0.164, 4.223, 23.553], [-2.92, 6.979, 23.567], [0.166, 1.786, 23.533], [-2.599, 4.542, 23.565], [-5.367, 7.328, 23.536], [2.269, 3.891, 23.536], [-0.488, 6.661, 23.581], [-3.267, 9.411, 23.549]]}, "structure_relaxed_in_r2scan": {"lattice_angstrom": [[4.174, 4.174, 0.0], [-8.349, 8.349, 0.0], [1.973, 1.957, 43.114]], "species": ["Si", "Pt", "Pt", "Si", "Si", "Pt", "Pt", "Pt", "Pt", "Si", "Pt", "Si", "Pt", "Si", "Pt", "Pt", "Pt", "Pt", "In", "In", "In", "Pt", "In", "In", "P", "P", "P", "P", "In", "In", "In", "In", "P", "P", "P", "P", "In", "In", "In", "In", "P", "P", "P", "P", "In", "In", "In", "In", "P", "P", "P", "P", "In", "In", "In", "In", "P", "P", "P", "P", "In", "In", "In", "In", "P", "P", "P", "P", "In", "In", "In", "In", "P", "P", "P", "P", "In", "In", "In", "In", "P", "P", "P", "P", "In", "In", "In", "In", "P", "P", "P", "P", "In", "In", "Pt", "In", "In", "In", "Pt", "Pt", "Pt", "Pt", "Si", "Pt", "Si", "Pt", "Si", "Pt", "Pt", "Pt", "Pt", "Si", "Si", "Pt", "Pt", "Si", "Si", "Si", "Si", "Pt", "Pt", "Pt", "Pt", "Pt", "Pt", "Si", "Si", "Si", "Pt", "Pt", "Pt", "Pt", "Pt", "Pt", "Si", "Si", "Si", "Pt", "Pt", "Pt", "Pt", "Pt", "Pt"], "cartesian_positions_angstrom": [[-4.207, 8.488, -17.539], [-6.652, 8.904, -17.661], [-4.621, 10.975, -17.618], [-1.434, 5.744, -17.452], [1.327, 2.961, -17.463], [-1.76, 8.166, -17.566], [1.006, 5.362, -17.579], [-1.088, 3.323, -17.561], [-3.841, 6.031, -17.529], [-7.674, 7.857, -15.769], [-3.24, 9.668, -15.635], [-2.137, 2.255, -15.68], [-5.249, 7.487, -15.579], [-4.932, 5.041, -15.553], [-0.36, 6.778, -15.474], [0.294, 1.894, -15.457], [2.371, 4.024, -15.385], [-2.426, 4.662, -15.344], [-5.56, 9.78, -14.142], [-2.863, 7.295, -14.04], [-0.044, 4.3, -13.785], [-1.728, 9.737, -13.402], [3.733, 4.558, -13.05], [-3.712, 3.939, -13.011], [-4.303, 10.593, -11.977], [-4.059, 6.294, -11.921], [0.133, 6.01, -11.719], [-0.111, 2.452, -11.718], [-2.106, 10.415, -10.499], [-6.302, 10.509, -10.343], [-2.009, 6.174, -10.315], [-2.063, 2.076, -10.132], [-6.286, 8.333, -8.965], [-2.092, 8.354, -8.95], [2.106, 4.143, -8.74], [-2.115, 4.187, -8.734], [4.23, 4.144, -7.364], [-0.0, 4.175, -7.314], [-0.068, 8.385, -7.361], [-4.194, 8.347, -7.466], [0.008, 2.063, -5.888], [-0.009, 6.289, -5.89], [-4.185, 6.302, -5.911], [-4.166, 10.398, -5.914], [-2.087, 10.436, -4.428], [-6.262, 10.436, -4.428], [2.087, 6.262, -4.428], [-2.087, 6.262, -4.428], [-6.262, 8.349, -2.952], [2.087, 4.174, -2.952], [-2.087, 4.174, -2.952], [-2.087, 8.349, -2.952], [0.0, 8.349, -1.476], [-4.174, 8.349, -1.476], [4.174, 4.174, -1.476], [0.0, 4.174, -1.476], [-4.174, 6.262, 0.0], [-4.174, 10.436, 0.0], [0.0, 2.087, 0.0], [0.0, 6.262, 0.0], [2.087, 6.262, 1.476], [-2.087, 6.262, 1.476], [-2.087, 10.436, 1.476], [2.087, 2.087, 1.476], [-2.087, 4.174, 2.952], [-2.087, 8.349, 2.952], [-6.262, 8.349, 2.952], [2.087, 4.174, 2.952], [4.174, 4.174, 4.428], [0.0, 4.174, 4.428], [0.0, 8.349, 4.428], [-4.174, 8.349, 4.428], [0.024, 2.08, 5.888], [-0.03, 6.272, 5.89], [-4.216, 6.273, 5.912], [-4.136, 10.428, 5.914], [-2.087, 10.457, 7.468], [2.117, 2.033, 7.363], [2.084, 6.264, 7.313], [-2.126, 6.331, 7.362], [-2.102, 4.203, 8.735], [2.116, 4.158, 8.738], [-2.095, 8.356, 8.952], [-6.247, 8.375, 8.966], [0.01, 4.151, 10.133], [0.086, 8.27, 10.317], [-4.251, 12.57, 10.342], [-4.156, 8.371, 10.502], [-0.367, 2.202, 11.722], [0.251, 6.128, 11.72], [-4.208, 6.147, 11.921], [-4.335, 10.572, 11.972], [-1.85, 5.788, 13.012], [1.702, 2.524, 13.055], [-3.472, 7.972, 13.415], [1.962, 6.3, 13.788], [-1.031, 9.117, 14.04], [-3.514, 11.813, 14.141], [-2.568, 4.508, 15.347], [2.245, 3.886, 15.391], [0.199, 1.79, 15.462], [-0.508, 6.619, 15.48], [-2.945, 7.012, 15.563], [-5.397, 7.331, 15.582], [-0.161, 4.221, 15.682], [-3.401, 9.496, 15.639], [-5.764, 9.756, 15.77], [-3.938, 5.922, 17.532], [-1.227, 3.17, 17.564], [0.906, 5.25, 17.582], [-1.897, 8.019, 17.569], [3.308, 4.93, 17.467], [0.526, 7.69, 17.457], [-4.707, 10.878, 17.621], [-6.81, 8.736, 17.664], [-2.221, 10.465, 17.543], [-0.168, 4.218, 19.577], [-2.926, 6.977, 19.556], [-5.734, 9.794, 19.602], [-2.601, 4.548, 19.555], [-5.353, 7.316, 19.561], [0.152, 1.795, 19.575], [-0.489, 6.651, 19.542], [-3.29, 9.436, 19.564], [2.274, 3.879, 19.58], [3.307, 4.922, 21.559], [0.537, 7.692, 21.558], [-2.231, 10.46, 21.558], [0.872, 5.268, 21.55], [-1.891, 8.025, 21.542], [-4.674, 10.826, 21.578], [-1.213, 3.182, 21.566], [-3.971, 5.945, 21.574], [-6.772, 8.728, 21.539], [-5.739, 9.787, 23.516], [-0.163, 4.221, 23.54], [-2.922, 6.979, 23.561], [0.177, 1.779, 23.537], [-2.596, 4.542, 23.574], [-5.381, 7.342, 23.553], [2.26, 3.9, 23.543], [-0.493, 6.654, 23.561], [-3.261, 9.406, 23.556]]}}, {"contact_face": "(110)", "contact_strains_percent": [5.9, -1.0], "area_angstrom2": 69.7, "formula": "In32P32Pt38Si16", "electron_barrier_eV": 0.6, "hole_barrier_eV": 0.73, "interface_energy_J_per_m2": 0.83, "rough_electron_barriers_at_the_semiconductors_upper_and_lower_faces_from_the_field_in_its_middle_eV": [0.35, 0.85], "k_mesh": [4, 4, 1], "largest_force_eV_per_angstrom": 0.055, "relaxation_settled": true, "thickest_mixed_layer_angstrom": 0.0, "contact_atoms": 54, "contact_atoms_over_3.6_angstrom_from_the_semiconductors": 40, "structure_from_the_learned_potential": {"lattice_angstrom": [[8.349, 0.0, 0.0], [0.0, 8.349, 0.0], [4.166, 2.104, 36.385]], "species": ["Pt", "Pt", "Pt", "Pt", "Pt", "Pt", "Pt", "Pt", "Si", "Si", "Si", "Si", "Pt", "Pt", "Pt", "Pt", "Pt", "Pt", "Pt", "Pt", "In", "In", "In", "In", "P", "P", "P", "P", "In", "In", "In", "In", "P", "P", "P", "P", "In", "In", "In", "In", "P", "P", "P", "P", "In", "In", "In", "In", "P", "P", "P", "P", "In", "In", "In", "In", "P", "P", "P", "P", "In", "In", "In", "In", "P", "P", "P", "P", "In", "In", "In", "In", "P", "P", "P", "P", "In", "In", "In", "In", "P", "P", "P", "P", "Pt", "Pt", "Pt", "Pt", "Pt", "Pt", "Si", "Si", "Si", "Si", "Pt", "Pt", "Pt", "Pt", "Pt", "Pt", "Pt", "Pt", "Si", "Si", "Si", "Si", "Pt", "Pt", "Pt", "Pt", "Pt", "Pt", "Pt", "Pt", "Si", "Si", "Si", "Si"], "cartesian_positions_angstrom": [[2.093, 8.334, -15.062], [6.263, 4.159, -15.062], [6.263, 8.334, -15.062], [2.093, 4.159, -15.062], [0.005, 6.248, -15.073], [4.18, 6.248, -15.06], [0.005, 2.074, -15.073], [4.18, 2.074, -15.06], [4.178, 8.341, -13.551], [0.003, 4.167, -13.556], [4.178, 4.167, -13.551], [0.003, 8.341, -13.556], [6.264, 8.346, -12.282], [2.088, 4.172, -12.282], [6.264, 4.172, -12.282], [2.088, 8.346, -12.282], [8.347, 2.081, -12.269], [4.172, 6.256, -12.259], [4.172, 2.081, -12.259], [8.347, 6.255, -12.269], [6.263, 2.084, -10.441], [6.263, 6.259, -10.441], [2.085, 6.259, -10.441], [2.085, 2.084, -10.441], [6.263, 4.17, -8.867], [6.263, 8.344, -8.867], [2.087, 4.17, -8.867], [2.087, 8.345, -8.867], [4.174, 4.173, -7.391], [4.174, 8.348, -7.391], [-0.0, 4.173, -7.39], [-0.0, 8.348, -7.389], [4.175, 6.26, -5.903], [4.175, 2.086, -5.904], [0.001, 6.26, -5.903], [0.001, 2.086, -5.903], [6.262, 2.087, -4.428], [6.262, 6.262, -4.428], [2.087, 2.087, -4.428], [2.087, 6.262, -4.428], [6.262, 4.174, -2.952], [6.262, 0.0, -2.952], [2.087, 4.174, -2.952], [2.087, 0.0, -2.952], [0.0, 8.349, -1.476], [0.0, 4.174, -1.476], [4.174, 8.349, -1.476], [4.174, 4.174, -1.476], [0.0, 2.087, 0.0], [0.0, 6.262, 0.0], [4.174, 2.087, 0.0], [4.174, 6.262, 0.0], [2.087, 6.262, 1.476], [2.087, 2.087, 1.476], [6.262, 6.262, 1.476], [6.262, 2.087, 1.476], [2.087, 0.0, 2.952], [2.087, 4.174, 2.952], [6.262, 0.0, 2.952], [6.262, 4.174, 2.952], [4.174, 4.174, 4.428], [4.174, 8.349, 4.428], [0.0, 4.174, 4.428], [0.0, 0.0, 4.428], [4.176, 6.261, 5.922], [4.175, 2.087, 5.922], [0.0, 6.261, 5.897], [0.0, 2.086, 5.897], [6.276, 2.087, 7.389], [6.276, 6.262, 7.388], [2.073, 2.088, 7.387], [2.073, 6.263, 7.387], [6.352, -0.001, 8.864], [1.996, 8.349, 8.862], [1.997, 4.174, 8.862], [6.352, 4.174, 8.864], [4.173, 8.344, 10.128], [4.173, 4.17, 10.128], [8.348, 0.003, 10.538], [8.348, 4.177, 10.538], [4.175, 2.084, 11.83], [4.175, 6.258, 11.83], [0.001, 6.265, 12.02], [0.001, 2.091, 12.02], [4.175, 4.172, 12.989], [4.175, 8.346, 12.989], [2.12, 2.087, 13.032], [2.12, 6.261, 13.032], [6.228, 6.257, 13.034], [6.228, 2.083, 13.034], [6.303, 4.175, 14.348], [6.303, 0.0, 14.348], [2.044, 4.177, 14.348], [2.044, 0.002, 14.348], [8.348, 4.175, 15.726], [8.348, 0.001, 15.726], [4.172, 4.176, 15.77], [4.172, 0.002, 15.77], [2.046, 6.263, 15.795], [6.297, 2.088, 15.796], [2.046, 2.088, 15.794], [6.297, 6.262, 15.796], [4.172, 2.09, 17.142], [4.172, 6.265, 17.142], [8.347, 2.09, 17.153], [8.347, 6.265, 17.153], [4.171, 4.175, 18.536], [4.171, 0.001, 18.536], [8.345, 4.175, 18.546], [8.345, 0.001, 18.546], [6.261, 2.089, 18.557], [6.261, 6.264, 18.557], [2.082, 2.089, 18.556], [2.082, 6.264, 18.556], [2.085, 4.178, 19.955], [2.085, 0.003, 19.955], [6.258, 4.178, 19.956], [6.258, 0.004, 19.956]]}, "structure_relaxed_in_r2scan": {"lattice_angstrom": [[8.349, 0.0, 0.0], [0.0, 8.349, 0.0], [4.168, 2.098, 36.395]], "species": ["Pt", "Pt", "Pt", "Pt", "Pt", "Pt", "Pt", "Pt", "Si", "Si", "Si", "Si", "Pt", "Pt", "Pt", "Pt", "Pt", "Pt", "Pt", "Pt", "In", "In", "In", "In", "P", "P", "P", "P", "In", "In", "In", "In", "P", "P", "P", "P", "In", "In", "In", "In", "P", "P", "P", "P", "In", "In", "In", "In", "P", "P", "P", "P", "In", "In", "In", "In", "P", "P", "P", "P", "In", "In", "In", "In", "P", "P", "P", "P", "In", "In", "In", "In", "P", "P", "P", "P", "In", "In", "In", "In", "P", "P", "P", "P", "Pt", "Pt", "Pt", "Pt", "Pt", "Pt", "Si", "Si", "Si", "Si", "Pt", "Pt", "Pt", "Pt", "Pt", "Pt", "Pt", "Pt", "Si", "Si", "Si", "Si", "Pt", "Pt", "Pt", "Pt", "Pt", "Pt", "Pt", "Pt", "Si", "Si", "Si", "Si"], "cartesian_positions_angstrom": [[2.095, 8.339, -15.082], [6.261, 4.164, -15.082], [6.261, 8.339, -15.082], [2.095, 4.164, -15.082], [0.004, 6.252, -15.104], [4.178, 6.252, -15.078], [0.004, 2.077, -15.104], [4.178, 2.078, -15.078], [4.176, 8.343, -13.561], [0.002, 4.169, -13.585], [4.176, 4.169, -13.561], [0.002, 8.343, -13.585], [6.265, 8.346, -12.309], [2.086, 4.171, -12.309], [6.265, 4.171, -12.309], [2.086, 8.346, -12.309], [8.35, 2.083, -12.278], [4.175, 6.258, -12.258], [4.175, 2.083, -12.258], [8.35, 6.258, -12.278], [6.271, 2.084, -10.412], [6.271, 6.259, -10.412], [2.078, 6.259, -10.412], [2.078, 2.084, -10.412], [6.264, 4.172, -8.857], [6.264, 8.346, -8.857], [2.086, 4.172, -8.857], [2.086, 8.347, -8.857], [4.175, 4.173, -7.388], [4.175, 8.348, -7.388], [0.001, 4.173, -7.384], [0.001, 8.348, -7.384], [4.175, 6.261, -5.903], [4.175, 2.086, -5.903], [0.0, 6.261, -5.9], [0.0, 2.086, -5.9], [6.262, 2.087, -4.428], [6.262, 6.262, -4.428], [2.087, 2.087, -4.428], [2.087, 6.262, -4.428], [6.262, 4.174, -2.952], [6.262, 0.0, -2.952], [2.087, 4.174, -2.952], [2.087, 0.0, -2.952], [0.0, 8.349, -1.476], [0.0, 4.174, -1.476], [4.174, 8.349, -1.476], [4.174, 4.174, -1.476], [0.0, 2.087, 0.0], [0.0, 6.262, 0.0], [4.174, 2.087, 0.0], [4.174, 6.262, 0.0], [2.087, 6.262, 1.476], [2.087, 2.087, 1.476], [6.262, 6.262, 1.476], [6.262, 2.087, 1.476], [2.087, 0.0, 2.952], [2.087, 4.174, 2.952], [6.262, 0.0, 2.952], [6.262, 4.174, 2.952], [4.174, 4.174, 4.428], [4.174, 8.349, 4.428], [0.0, 4.174, 4.428], [0.0, 0.0, 4.428], [4.174, 6.262, 5.929], [4.174, 2.087, 5.929], [-0.0, 6.262, 5.897], [-0.0, 2.087, 5.897], [6.28, 2.086, 7.388], [6.28, 6.261, 7.388], [2.068, 2.087, 7.387], [2.068, 6.261, 7.387], [6.363, -0.001, 8.876], [1.985, 8.348, 8.875], [1.985, 4.174, 8.875], [6.363, 4.173, 8.876], [4.174, 8.346, 10.105], [4.174, 4.172, 10.105], [8.348, -0.001, 10.562], [8.348, 4.174, 10.562], [4.174, 2.085, 11.794], [4.174, 6.259, 11.794], [-0.001, 6.261, 12.043], [-0.001, 2.086, 12.043], [4.174, 4.172, 12.99], [4.174, 8.347, 12.99], [2.146, 2.085, 13.04], [2.146, 6.26, 13.04], [6.201, 6.26, 13.041], [6.201, 2.086, 13.041], [6.31, 4.172, 14.353], [6.31, -0.002, 14.353], [2.037, 4.172, 14.352], [2.037, -0.002, 14.352], [8.348, 4.173, 15.726], [8.348, -0.002, 15.726], [4.173, 4.173, 15.753], [4.173, -0.002, 15.753], [2.078, 6.26, 15.81], [6.268, 2.086, 15.811], [2.078, 2.086, 15.81], [6.268, 6.26, 15.811], [4.172, 2.086, 17.167], [4.172, 6.26, 17.167], [8.347, 2.086, 17.168], [8.347, 6.26, 17.168], [4.172, 4.173, 18.522], [4.172, -0.001, 18.522], [8.346, 4.174, 18.549], [8.346, -0.001, 18.549], [6.264, 2.086, 18.558], [6.264, 6.261, 18.558], [2.08, 2.086, 18.558], [2.08, 6.261, 18.558], [2.088, 4.174, 19.943], [2.088, -0.0, 19.943], [6.255, 4.174, 19.943], [6.255, -0.0, 19.943]]}}, {"contact_face": "(001)", "contact_strains_percent": [5.9, 5.9], "area_angstrom2": 69.7, "formula": "In32P32Pt38Si16", "electron_barrier_eV": 0.6, "hole_barrier_eV": 0.73, "interface_energy_J_per_m2": 0.83, "rough_electron_barriers_at_the_semiconductors_upper_and_lower_faces_from_the_field_in_its_middle_eV": [0.35, 0.85], "k_mesh": [4, 4, 1], "largest_force_eV_per_angstrom": 0.054, "relaxation_settled": true, "thickest_mixed_layer_angstrom": 0.0, "contact_atoms": 54, "contact_atoms_over_3.6_angstrom_from_the_semiconductors": 40, "structure_from_the_learned_potential": {"lattice_angstrom": [[8.349, 0.0, 0.0], [0.0, 8.349, 0.0], [4.167, 2.104, 36.384]], "species": ["Pt", "Pt", "Pt", "Pt", "Pt", "Pt", "Pt", "Pt", "Si", "Si", "Si", "Si", "Pt", "Pt", "Pt", "Pt", "Pt", "Pt", "Pt", "Pt", "In", "In", "In", "In", "P", "P", "P", "P", "In", "In", "In", "In", "P", "P", "P", "P", "In", "In", "In", "In", "P", "P", "P", "P", "In", "In", "In", "In", "P", "P", "P", "P", "In", "In", "In", "In", "P", "P", "P", "P", "In", "In", "In", "In", "P", "P", "P", "P", "In", "In", "In", "In", "P", "P", "P", "P", "In", "In", "In", "In", "P", "P", "P", "P", "Pt", "Pt", "Pt", "Pt", "Pt", "Pt", "Si", "Si", "Si", "Si", "Pt", "Pt", "Pt", "Pt", "Pt", "Pt", "Pt", "Pt", "Si", "Si", "Si", "Si", "Pt", "Pt", "Pt", "Pt", "Pt", "Pt", "Pt", "Pt", "Si", "Si", "Si", "Si"], "cartesian_positions_angstrom": [[2.092, 8.334, -15.061], [6.263, 8.334, -15.062], [6.263, 4.159, -15.062], [4.179, 2.074, -15.06], [0.004, 6.248, -15.072], [0.004, 2.074, -15.072], [2.092, 4.159, -15.061], [4.179, 6.248, -15.06], [4.178, 4.167, -13.551], [0.003, 4.167, -13.556], [0.003, 8.341, -13.556], [4.178, 8.341, -13.551], [6.264, 4.172, -12.281], [2.088, 4.172, -12.281], [6.264, 8.346, -12.281], [2.088, 8.346, -12.281], [8.347, 2.081, -12.268], [4.172, 2.081, -12.259], [4.172, 6.256, -12.259], [8.347, 6.255, -12.268], [2.085, 2.084, -10.441], [2.085, 6.259, -10.441], [6.262, 2.084, -10.441], [6.262, 6.259, -10.441], [6.263, 4.17, -8.867], [2.087, 8.345, -8.867], [6.263, 8.345, -8.867], [2.087, 4.17, -8.867], [4.174, 4.173, -7.389], [4.174, 8.348, -7.389], [-0.0, 4.173, -7.388], [-0.0, 8.348, -7.388], [4.176, 6.26, -5.901], [4.176, 2.085, -5.901], [0.001, 6.26, -5.901], [0.001, 2.085, -5.9], [6.262, 2.087, -4.428], [6.262, 6.262, -4.428], [2.087, 2.087, -4.428], [2.087, 6.262, -4.428], [6.262, 4.174, -2.952], [6.262, 0.0, -2.952], [2.087, 4.174, -2.952], [2.087, 0.0, -2.952], [0.0, 8.349, -1.476], [0.0, 4.174, -1.476], [4.174, 8.349, -1.476], [4.174, 4.174, -1.476], [0.0, 2.087, 0.0], [0.0, 6.262, 0.0], [4.174, 2.087, 0.0], [4.174, 6.262, 0.0], [2.087, 6.262, 1.476], [2.087, 2.087, 1.476], [6.262, 6.262, 1.476], [6.262, 2.087, 1.476], [2.087, 0.0, 2.952], [2.087, 4.174, 2.952], [6.262, 0.0, 2.952], [6.262, 4.174, 2.952], [4.174, 4.174, 4.428], [4.174, 8.349, 4.428], [0.0, 4.174, 4.428], [0.0, 0.0, 4.428], [4.176, 6.261, 5.922], [4.176, 2.086, 5.922], [0.001, 6.261, 5.894], [0.001, 2.086, 5.894], [6.278, 2.088, 7.387], [6.278, 6.262, 7.387], [2.071, 2.088, 7.385], [2.071, 6.263, 7.385], [6.354, 8.348, 8.862], [1.996, 0.0, 8.86], [6.353, 4.174, 8.862], [1.996, 4.175, 8.86], [4.174, 8.344, 10.129], [4.174, 4.17, 10.129], [8.348, 0.003, 10.538], [-0.001, 4.178, 10.538], [4.175, 6.258, 11.831], [4.175, 2.084, 11.831], [0.001, 2.091, 12.019], [0.001, 6.265, 12.019], [4.175, 4.172, 12.989], [4.175, 8.346, 12.989], [2.12, 2.087, 13.031], [2.12, 6.261, 13.031], [6.229, 2.083, 13.033], [6.229, 6.257, 13.033], [2.044, 0.002, 14.347], [2.044, 4.177, 14.347], [6.303, 8.349, 14.348], [6.303, 4.175, 14.348], [8.348, 0.001, 15.725], [8.348, 4.175, 15.725], [4.172, 0.002, 15.77], [4.172, 4.176, 15.77], [2.046, 2.088, 15.794], [2.046, 6.263, 15.794], [6.297, 2.088, 15.795], [6.297, 6.262, 15.795], [4.172, 2.09, 17.143], [4.172, 6.265, 17.143], [8.347, 2.09, 17.153], [8.347, 6.265, 17.153], [4.171, 0.001, 18.536], [4.171, 4.175, 18.536], [8.345, 0.0, 18.545], [8.345, 4.175, 18.545], [6.262, 2.089, 18.556], [6.262, 6.264, 18.556], [2.082, 2.089, 18.555], [2.082, 6.264, 18.555], [2.085, 4.178, 19.954], [2.085, 0.003, 19.954], [6.259, 4.178, 19.954], [6.259, 0.004, 19.954]]}, "structure_relaxed_in_r2scan": {"lattice_angstrom": [[8.349, 0.0, 0.0], [0.0, 8.349, 0.0], [4.169, 2.098, 36.393]], "species": ["Pt", "Pt", "Pt", "Pt", "Pt", "Pt", "Pt", "Pt", "Si", "Si", "Si", "Si", "Pt", "Pt", "Pt", "Pt", "Pt", "Pt", "Pt", "Pt", "In", "In", "In", "In", "P", "P", "P", "P", "In", "In", "In", "In", "P", "P", "P", "P", "In", "In", "In", "In", "P", "P", "P", "P", "In", "In", "In", "In", "P", "P", "P", "P", "In", "In", "In", "In", "P", "P", "P", "P", "In", "In", "In", "In", "P", "P", "P", "P", "In", "In", "In", "In", "P", "P", "P", "P", "In", "In", "In", "In", "P", "P", "P", "P", "Pt", "Pt", "Pt", "Pt", "Pt", "Pt", "Si", "Si", "Si", "Si", "Pt", "Pt", "Pt", "Pt", "Pt", "Pt", "Pt", "Pt", "Si", "Si", "Si", "Si", "Pt", "Pt", "Pt", "Pt", "Pt", "Pt", "Pt", "Pt", "Si", "Si", "Si", "Si"], "cartesian_positions_angstrom": [[2.095, 8.339, -15.081], [6.261, 8.339, -15.081], [6.261, 4.164, -15.081], [4.178, 2.078, -15.077], [0.003, 6.252, -15.104], [0.003, 2.077, -15.104], [2.095, 4.164, -15.081], [4.178, 6.252, -15.077], [4.176, 4.169, -13.561], [0.002, 4.169, -13.585], [0.002, 8.343, -13.585], [4.176, 8.343, -13.561], [6.265, 4.171, -12.309], [2.086, 4.171, -12.308], [6.265, 8.346, -12.309], [2.086, 8.346, -12.308], [8.35, 2.083, -12.277], [4.175, 2.083, -12.258], [4.175, 6.258, -12.258], [8.35, 6.258, -12.277], [2.078, 2.084, -10.412], [2.078, 6.259, -10.412], [6.271, 2.084, -10.412], [6.271, 6.259, -10.412], [6.264, 4.172, -8.857], [2.086, 8.346, -8.857], [6.264, 8.346, -8.857], [2.086, 4.172, -8.857], [4.175, 4.173, -7.388], [4.175, 8.348, -7.388], [0.0, 4.173, -7.384], [0.001, 8.348, -7.384], [4.175, 6.261, -5.903], [4.175, 2.086, -5.903], [0.0, 6.26, -5.9], [0.0, 2.086, -5.9], [6.262, 2.087, -4.428], [6.262, 6.262, -4.428], [2.087, 2.087, -4.428], [2.087, 6.262, -4.428], [6.262, 4.174, -2.952], [6.262, 0.0, -2.952], [2.087, 4.174, -2.952], [2.087, 0.0, -2.952], [0.0, 8.349, -1.476], [0.0, 4.174, -1.476], [4.174, 8.349, -1.476], [4.174, 4.174, -1.476], [0.0, 2.087, 0.0], [0.0, 6.262, 0.0], [4.174, 2.087, 0.0], [4.174, 6.262, 0.0], [2.087, 6.262, 1.476], [2.087, 2.087, 1.476], [6.262, 6.262, 1.476], [6.262, 2.087, 1.476], [2.087, 0.0, 2.952], [2.087, 4.174, 2.952], [6.262, 0.0, 2.952], [6.262, 4.174, 2.952], [4.174, 4.174, 4.428], [4.174, 8.349, 4.428], [0.0, 4.174, 4.428], [0.0, 0.0, 4.428], [4.175, 6.262, 5.929], [4.175, 2.087, 5.929], [-0.0, 6.262, 5.897], [0.0, 2.087, 5.897], [6.281, 2.086, 7.388], [6.281, 6.261, 7.388], [2.069, 2.087, 7.387], [2.069, 6.261, 7.387], [6.364, 8.348, 8.875], [1.986, -0.0, 8.875], [6.364, 4.174, 8.875], [1.986, 4.174, 8.875], [4.175, 8.346, 10.104], [4.175, 4.172, 10.104], [8.349, -0.0, 10.562], [0.0, 4.174, 10.562], [4.175, 6.259, 11.794], [4.175, 2.085, 11.794], [-0.0, 2.086, 12.043], [-0.0, 6.261, 12.043], [4.175, 4.173, 12.989], [4.175, 8.347, 12.989], [2.147, 2.085, 13.04], [2.147, 6.26, 13.04], [6.203, 2.086, 13.04], [6.203, 6.26, 13.04], [2.038, -0.002, 14.352], [2.038, 4.173, 14.352], [6.311, 8.347, 14.352], [6.311, 4.173, 14.352], [8.349, -0.001, 15.726], [8.349, 4.173, 15.726], [4.174, -0.001, 15.752], [4.174, 4.173, 15.752], [2.08, 2.086, 15.81], [2.08, 6.26, 15.81], [6.269, 2.086, 15.81], [6.269, 6.26, 15.81], [4.174, 2.086, 17.167], [4.174, 6.26, 17.167], [8.348, 2.086, 17.168], [8.348, 6.261, 17.168], [4.173, -0.001, 18.522], [4.173, 4.174, 18.522], [8.348, -0.001, 18.549], [8.348, 4.174, 18.549], [6.266, 2.086, 18.558], [6.266, 6.261, 18.558], [2.081, 2.087, 18.558], [2.081, 6.261, 18.558], [2.089, 4.174, 19.942], [2.089, -0.0, 19.942], [6.257, 4.174, 19.942], [6.257, -0.0, 19.942]]}}], "notes_on_the_results": {"notes": ["the search could add or remove atoms at the chemical potentials given, as if from a reservoir, and the interface energy includes what that gained; had the two crystals been their only source, with pure elements left over, the same cells would give 1.22 J/m², or less if those elements reacted in turn", "the learned potential has this contact's own cell up to 4% from r²SCAN's, so its choice of cells, and the strain energy that the interface energy rests on, are less sure"]}, "run_times": ["structure search with the learned potential PET-MAD, 6 runs (118 to 151 atoms): 424 to 772 s each on 16 vCPUs (AMD EPYC, Intel Xeon).", "r²SCAN relaxation in our DFT code, 4 runs (118 to 143 atoms): 65 to 139 s each on 16 vCPUs (AMD EPYC).", "r²SCAN single point in our DFT code (142 atoms): 840 s on 16 vCPUs (AMD EPYC).", "r²SCAN single point in our DFT code, 3 runs (118 to 143 atoms): 94 to 133 s each on 16 vCPUs (AMD EPYC)."]}